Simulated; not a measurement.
{"formula": "V7Sn", "space_group": "I4/mmm", "property": "orbital make-up of the electronic states", "method": {"name": "r²SCAN, with Löwdin's projections of the states", "program": "our DFT code", "known_error": "In our tests on 61 crystals, our DFT code and VASP agreed within 0.05 eV on a centre and 1 point on a share nine times in ten, but another choice of orbitals often changes a share by 10 to 60% of itself, and typically moves a centre by 0.1 eV, or by 0.3 for an early metal's d and 0.7 for a metal's p."}, "notes": ["Our DFT code projects the states on free atoms' orbitals, made orthogonal by Löwdin's method, and our own script averages over energy, so counts and shares are approximate.", "A shell's centre is the mean energy of the middle 80% of its filled states, over all its element's atoms, and its marks are the means around their 10% and 90% points. Its count includes its share of the bonds, so a formally empty shell has one too.", "Energies are from the Fermi level, and states are counted down to −17 eV. A shell may have gaps between its marks, so its centre is a mean and needn't be a level. Weight in a distant band can pull a mark far out, and the centre too.", "Densities of states are of both spins, and are converged to about 5%, except beside narrow peaks and in dips. Those at the Fermi level are averaged over about 0.1 eV, so beside a steep edge they take in its tail.", "The rest of the states lies in shells that aren't named, such as most elements' outer s, or in no orbital, as between the atoms. Most metals' empty p shells aren't projected on, so their neighbours' counts and shares take in part of that weight.", "These states are calculated without spin–orbit coupling, which would split Sn 5p.", "The remaining notes are on the crystal's structure and ground state.", "r²SCAN can give a metal moments that are too large, or that the real one lacks, and can choose the wrong order."], "caution": "The crystal's structure or ground state is in some doubt; see the notes after the results.", "structure": {"cell": {"a": 4.309, "c": 12.468}, "sites": [["V", "2a", 0, 0, 0], ["V", "4e", 0, 0, 0.248], ["V", "8g", 0, 0.5, 0.1378], ["Sn", "2b", 0, 0, 0.5]], "relaxed_in": "r²SCAN", "starting_structure": "a calculated one from the Alexandria database"}, "values": {"filled_shells": {"V 3d": {"electrons_per_atom": 4.0, "centre_eV": -1.62, "lower_mark_eV": -3.2, "upper_mark_eV": -0.4}, "Sn 5s": {"electrons_per_atom": 1.3, "centre_eV": -8.59, "lower_mark_eV": -9.5, "upper_mark_eV": -4.8}, "Sn 5p": {"electrons_per_atom": 3.3, "centre_eV": -3.52, "lower_mark_eV": -5.3, "upper_mark_eV": -1.2}}, "states_at_the_fermi_level_per_eV_per_atom": 0.94, "mean_states_per_eV_per_atom_in_ranges_from_the_fermi_level": {"−1.5 to 0 eV": 1.33, "−0.3 to 0 eV": 0.82, "0 to 0.3 eV": 1.12, "0 to 1.5 eV": 0.92}, "shares_at_the_fermi_level_percent": {"V 3d": 92, "Sn 5p": 1, "the rest": 7}, "states_at_the_fermi_level_per_eV_per_atom_of_its_element": {"V 3d": 0.99, "Sn 5s": 0.02, "Sn 5p": 0.081}}, "ground_state": {"method": "r²SCAN", "program": "our DFT code", "energy_above_hull_meV_per_atom": 10, "magnetic_order": "ferrimagnetic", "kind_of_order_is_decided_in_this_method": false}, "notes_on_the_results": {"notes": ["Within 1.5 eV of the Fermi level the density of states, per eV and atom and averaged over about 0.1 eV, is highest (2.02) at −1.40 eV. It stays above half of that from −1.98 to −0.48 eV. Within 1.5 eV of the Fermi level it is lowest (0.63) at +0.50 eV.", "The remaining notes are on the crystal's structure and ground state.", "The magnetic order is undecided, since most of the net moment is that of V spins, alone or in chains or layers, on which the other spins' couplings largely cancel, and no order was obtained that differs only in that these alternate.", "In its magnetic order, a distortion strains the crystal by up to 0.4%, which is averaged out in the structure that is given."]}, "run_times": {"this_property": ["Our DFT code, r²SCAN single point with density of states (8 atoms, 9×9×9 k-mesh, 16×16×16 k-mesh for the density of states, spin-polarised): 79 s on 16 vCPUs (AMD EPYC)."]}}